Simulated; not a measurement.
{"formula": "AgInTe2", "space_group": "P-4m2", "property": "band gap under pressure", "method": {"name": "r²SCAN+rVV10, from cells of slightly less and more volume with the shape and atoms relaxed, at 0 K", "program": "dft", "known_error": "In our tests of r²SCAN on nine mostly stiff crystals without moments, the gap's dE/d ln V was on average 1.0 eV from the measured one and its dE/dP 7 meV per GPa, though a soft crystal's error per GPa can be many times that."}, "notes": ["The remaining notes are on the crystal's structure and ground state.", "The ground state's two gaps alone don't show whether spin–orbit coupling has inverted the bands.", "r²SCAN+rVV10 puts Cu's and Ag's filled d levels too high, so such a compound's gap is typically 0.6 to 1.1 eV too narrow, and can close.", "With spin–orbit coupling a gap in r²SCAN+rVV10 is usually too narrow, unless the bands are inverted, so it needn't be nearer the real one than the gap without."], "caution": "Some of these results are doubtful; see the notes after them.", "values": {"gap_slope_with_pressure_meV_per_GPa": 50.8, "gap_slope_with_log_volume_eV": -2.29, "least_direct_gap_slope_with_log_volume_eV": -2.29, "hydrostatic_bulk_modulus_GPa": 45.1}, "measured": ["Measured on AgInTe2 (I-42d): bulk modulus 34.01 GPa (powder).", "Measured on AgInTe2 (chalcopyrite, I-42d): bulk modulus 29.6 GPa."], "structure": {"cell": {"a": 4.518, "c": 6.544}, "sites": [["Ag", "1a", 0, 0, 0], ["In", "1c", 0.5, 0.5, 0.5], ["Te", "2g", 0, 0.5, 0.2431]], "relaxed_in": "r²SCAN+rVV10", "starting_structure": "a calculated one from the Alexandria database"}, "ground_state": {"method": "r²SCAN+rVV10", "program": "dft", "energy_above_hull_meV_per_atom": 10, "band_gap_eV": 0.26, "band_gap_with_spin_orbit_eV": 0.07, "magnetic_order": "none"}, "notes_on_the_results": {"notes": ["With 1% less and more volume (steps of 0.01 in ln V), and the shape and atoms relaxed, the pressure changes by +0.46 and −0.44 GPa, which is a bulk modulus of 45.1 GPa. Each 1% of volume changes a by 0.34% and c by 0.32%.", "The r²SCAN+rVV10 gap changes by +23 meV when squeezed and by −23 meV when stretched, so dE/d ln V is −2.29 eV and dE/dP is 50.8 meV per GPa.", "The gap stays direct, so the least direct gap has nearly the same slope.", "Spin–orbit coupling more than halves the gap in r²SCAN+rVV10, so these values, which leave it out, may be far off.", "The remaining notes are on the crystal's structure and ground state.", "The crystal lies 10 meV per atom above another structure of this formula, a measured one (COD 1509412) in space group I-42d."]}, "run_times": {"this_property": ["r²SCAN+rVV10 relaxation in a fixed cell, 5 runs (4 atoms, 256 k-points): from 10 s (1 step) to 17 s (3 steps) on 4 vCPUs (AMD EPYC), summing to 66 s.", "r²SCAN+rVV10 single point with band energies, 3 runs (4 atoms, bands at 108 k-points): from 12 s (245 k-points) to 18 s (150 k-points) on 4 vCPUs (AMD EPYC), summing to 46 s.", "Together these used 7.5 vCPU-minutes."]}}